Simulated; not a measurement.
{"formula": "Yb4Ni6Al23", "space_group": "C2/m", "property": "plasma frequency and Fermi velocity", "method": {"name": "r²SCAN", "program": "The DFT code and BoltzTraP2 26.3.1", "known_error": "In our tests on 28 metals, its plasma frequencies missed the measured ones by 13% in the median and were mostly too high, most of all in the magnets Fe and FeSn, at 1.7 and 2.6 times the measured."}, "notes": ["BoltzTraP2 interpolated the bands from 2378 irreducible k-points. The sums over the Fermi surface are at 300 K, without spin–orbit coupling. The plasma frequency is Drude's, unscreened. All electrons are taken to have one mean free path λ, which isn't calculated. Correlations that make electrons heavier are left out.", "The remaining notes are on the crystal's structure and ground state.", "r²SCAN binds trivalent Yb too weakly, by about 0.6 eV for each Yb atom beyond its usual error, and divalent YbCl₂ by 0.4, in our tests against measurement. It also puts Yb's filled 4f levels too high, which narrows the gap of a compound of divalent Yb or closes it."], "caution": "The crystal's structure or ground state is in some doubt; see the notes after the results.", "values": {"plasma_frequency_eV": 3.02, "rms_fermi_velocity_1e5_m_per_s": 4.4, "resistivity_times_mean_free_path_1e-16_ohm_m2": 25.3, "lowest_plasma_frequency_eV": 1.75, "highest_plasma_frequency_eV": 4.27, "resistivity_times_mean_free_path_along_best_axis_1e-16_ohm_m2": 13.5, "resistivity_times_mean_free_path_along_worst_axis_1e-16_ohm_m2": 64.5}, "structure": {"cell": {"a": 15.766, "b": 4.049, "c": 18.008, "beta": 112.72}, "sites": [["Yb", "4i", 0.2637, 0, 0.7178], ["Yb", "4i", 0.4243, 0, 0.0927], ["Ni", "4i", 0.0069, 0, 0.635], ["Ni", "4i", 0.2284, 0, 0.8981], ["Ni", "4i", 0.3109, 0, 0.4334], ["Al", "2a", 0, 0, 0], ["Al", "4i", 0.08, 0, 0.1857], ["Al", "4i", 0.0903, 0, 0.5497], ["Al", "4i", 0.0922, 0, 0.7798], ["Al", "4i", 0.1448, 0, 0.3559], ["Al", "4i", 0.2014, 0, 0.0204], ["Al", "4i", 0.2555, 0, 0.5471], ["Al", "4i", 0.2719, 0, 0.1762], ["Al", "4i", 0.379, 0, 0.9051], ["Al", "4i", 0.39, 0, 0.3373], ["Al", "4i", 0.4321, 0, 0.5615], ["Al", "4i", 0.468, 0, 0.7202]], "relaxed_in": "r²SCAN", "starting_structure": "a measured one from the Crystallography Open Database"}, "ground_state": {"method": "r²SCAN", "program": "dft", "energy_above_hull_meV_per_atom": 0, "magnetic_order": "none"}, "notes_on_the_results": {"notes": ["The plasma frequency is 4.27 eV along b, 2.47 at 8° from a and 1.75 at 8° from the normal to the ab plane, with a root mean square of 3.02. On their own k-mesh, these sums have 0.29 states per eV and atom at the Fermi level.", "The resistivity times λ is 13.5 × 10⁻¹⁶ Ω m² along b, 34.3 at 7° from a and 64.5 at 7° from the normal to the ab plane, with a harmonic mean of 25.3.", "The remaining notes are on the crystal's structure and ground state.", "Spin–orbit coupling takes the ground state's density of states at the Fermi level from 0.31 to 0.57 per eV per atom. So large a change may come from a sharp peak, and is then unreliable."]}, "run_times": {"this_property": ["r²SCAN single point with band energies, 14 runs (33 atoms, 120 k-points): from 28 s (bands at 48 k-points) to 1.8 min (bands at 320 k-points) on 16 vCPUs (AMD EPYC), summing to 18 min.", "BoltzTraP2, band interpolation and Boltzmann transport, 5 runs (33 atoms, 38 bands): from 4 s (48 irreducible k-points) to 43 s (2,378 irreducible k-points) on 4 vCPUs, summing to 68 s.", "Together these used 4.8 vCPU-hours."]}}